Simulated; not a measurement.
{"formula": "RbPaIrO6", "space_group": "Imma", "property": "electric field gradients and quadrupole couplings", "method": {"name": "r²SCAN", "program": "dft", "known_error": "These runs use the DFT code's usual PAW data, as the ground state did."}, "notes": ["The gradients are for atoms at rest. Vzz is the tensor's principal value of largest size. A coupling is the size of eQVzz/h, for the isotope's tabulated quadrupole moment Q (Stone, IAEA, INDC(NDS)-0833, 2021). A site's number counts its element's sites in the structure's order.", "Spin–orbit coupling is left out, which can move the gradients at and beside Pa and Ir. In our tests it moved some heavy elements' by next to nothing, and Bi's in Bi₂Se₃ by over half.", "The gradients are those of the magnetic state, whose order, uneven filling of the orbitals or slight distortion can give a site a gradient or an asymmetry that the structure's symmetry forbids. Where it makes a site's atoms differ, the largest is given. An NQR line leaves out the hyperfine field of that order, which would split it.", "The gradient at Ir depends on how its open d shell is filled, which spin–orbit coupling, left out here, can change. In our tests on four salts of Fe with nearly degenerate d orbitals, the splittings were mostly 1.6 to 3 times too large.", "The remaining notes are on the crystal's structure and ground state.", "Few compounds of Pa have been made, so a missing competing phase is likelier than usual.", "The ground state's two gaps alone don't show whether spin–orbit coupling has inverted the bands.", "With spin–orbit coupling a gap in r²SCAN is usually too narrow, unless the bands are inverted, so it needn't be nearer the real one than the gap without.", "The magnetic orders were compared without spin–orbit coupling, which is strong on Ir, and can change which is lowest.", "r²SCAN can choose the wrong magnetic order, or give one to a crystal that really has none."], "caution": "The crystal's structure or ground state is in some doubt; see the notes after the results.", "structure": {"cell": {"a": 7.32, "b": 7.925, "c": 10.742}, "sites": [["Rb", "4e", 0, 0.25, 0.5946], ["Pa", "4a", 0, 0, 0], ["Ir", "4c", 0.25, 0.25, 0.25], ["O", "4e", 0, 0.25, 0.2927], ["O", "4e", 0, 0.25, 0.9221], ["O", "16j", 0.2144, 0.079, 0.1267]], "relaxed_in": "r²SCAN", "starting_structure": "a calculated one from the Alexandria database"}, "values": {"sites": {"Rb": {"Vzz_1e21_V_per_m2": 0.23, "asymmetry": 0.46, "isotope": "87Rb", "quadrupole_coupling_size_MHz": 0.733, "highest_NQR_line_MHz": 0.379}, "Pa": {"Vzz_1e21_V_per_m2": null}, "Ir": {"Vzz_1e21_V_per_m2": 11.4, "asymmetry": 0.2, "Vzz_axis": "towards a neighbouring O", "isotope": "191Ir", "quadrupole_coupling_size_MHz": 225, "highest_NQR_line_MHz": 113}, "O1": {"Vzz_1e21_V_per_m2": 10.8, "asymmetry": 0.12, "isotope": "17O", "quadrupole_coupling_size_MHz": 6.66, "highest_NQR_line_MHz": 1.99}, "O2": {"Vzz_1e21_V_per_m2": -0.62, "asymmetry": 0.02, "isotope": "17O", "quadrupole_coupling_size_MHz": 0.384, "highest_NQR_line_MHz": 0.115}, "O3": {"Vzz_1e21_V_per_m2": 7.41, "asymmetry": 0.17, "isotope": "17O", "quadrupole_coupling_size_MHz": 4.59, "highest_NQR_line_MHz": 1.37}}}, "ground_state": {"method": "r²SCAN", "program": "dft", "energy_above_hull_meV_per_atom": 68, "magnetic_order": "antiferromagnetic"}, "notes_on_the_results": {"notes": ["In 10²¹ V/m², Vzz comes out as +19.2 (asymmetry 0.72) at Pa. That isn't given as a value, since the f shell may be partly filled, and this calculation can't be relied on for which of its orbitals are filled.", "By Löwdin's projections in the DFT code, Ir's d orbitals hold 6.51 electrons, and dxy + dx²−y² − (dxz + dyz)/2 − dz² is +0.06, with z along the axis of Vzz. These counts move charge from anions to cations, so they compare only between sites with like neighbours, and to about 0.03 electron. A positive imbalance makes Vzz more positive, but uneven p orbitals, which aren't counted, often outweigh it.", "The gradient at Ir is less sure than the known error says.", "The remaining notes are on the crystal's structure and ground state.", "Without a U, the gap in r²SCAN of a compound with moments on an open d shell can be several times too narrow."]}, "run_times": {"this_property": ["r²SCAN single point with electric field gradients (18 atoms, 5×5×5 k-mesh, spin-polarised): 81 s on 4 vCPUs (Intel Xeon).", "r²SCAN single point (18 atoms, 5×5×5 k-mesh, spin-polarised): 50 s on 16 vCPUs (Intel Xeon).", "Together these used 19 vCPU-minutes."]}}